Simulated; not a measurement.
{"formula": "Nb3V8Pt", "space_group": "R3m", "property": "plasma frequency and Fermi velocity", "method": {"name": "r²SCAN", "program": "The DFT code and BoltzTraP2 26.3.1", "known_error": "In our tests on 28 metals, its plasma frequencies missed the measured ones by 13% in the median and were mostly too high, most of all in the magnets Fe and FeSn, at 1.7 and 2.6 times the measured."}, "notes": ["BoltzTraP2 interpolated the bands from 2480 irreducible k-points. The sums over the Fermi surface are at 300 K, without spin–orbit coupling. The plasma frequency is Drude's, unscreened. All electrons are taken to have one mean free path λ, which isn't calculated. Correlations that make electrons heavier are left out."], "values": {"plasma_frequency_eV": 3.04, "rms_fermi_velocity_1e5_m_per_s": 2.31, "resistivity_times_mean_free_path_1e-16_ohm_m2": 14.6, "lowest_plasma_frequency_eV": 2.81, "highest_plasma_frequency_eV": 3.14, "resistivity_times_mean_free_path_along_best_axis_1e-16_ohm_m2": 13.7, "resistivity_times_mean_free_path_along_worst_axis_1e-16_ohm_m2": 16.7}, "structure": {"cell": {"a": 5.021, "c": 24.265}, "sites": [["Nb", "3a", 0, 0, 0], ["Nb", "3a", 0, 0, 0.1242], ["Nb", "3a", 0, 0, 0.4987], ["V", "3a", 0, 0, 0.312], ["V", "3a", 0, 0, 0.8127], ["V", "9b", 0.1657, 0.8343, 0.3939], ["V", "9b", 0.1667, 0.8333, 0.8966], ["Pt", "3a", 0, 0, 0.623]], "relaxed_in": "r²SCAN", "starting_structure": "a calculated one from the Alexandria database"}, "ground_state": {"method": "r²SCAN", "program": "dft", "energy_above_hull_meV_per_atom": 92, "magnetic_order": "none"}, "notes_on_the_results": {"notes": ["The plasma frequency is 3.14 eV in the ab plane and 2.81 along c, with a root mean square of 3.04. On their own k-mesh, these sums have 0.97 states per eV and atom at the Fermi level.", "The resistivity times λ is 13.7 × 10⁻¹⁶ Ω m² in the ab plane and 16.7 along c, with a harmonic mean of 14.6."]}, "run_times": {"this_property": ["r²SCAN single point with band energies (12 atoms, 256 k-points, bands at 58 k-points): 51 s on 4 vCPUs (Intel Xeon).", "r²SCAN single point with band energies, 10 runs (12 atoms, 256 k-points): from 19 s (bands at 320 k-points) to 77 s (bands at 827 k-points) on 16 vCPUs, summing to 8.4 min.", "BoltzTraP2, band interpolation and Boltzmann transport, 5 runs (12 atoms, 9 bands): from 4 s (58 irreducible k-points) to 37 s (2,480 irreducible k-points) on 4 vCPUs (Intel Xeon), summing to 58 s.", "Together these used 2.4 vCPU-hours."]}}